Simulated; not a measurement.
{"formula": "BaLa2Co", "space_group": "P-3m1", "property": "magnetic moments under pressure", "method": {"name": "r²SCAN, from cells of slightly less and more volume with the shape and atoms relaxed, at 0 K", "program": "dft", "known_error": "In our tests of r²SCAN on three strongly magnetic metals, the net moment's fall with pressure was within 12% of the measured one in two of them, but three times too small in YFe₂, and in 29 crystals whose d ln m/d ln V was 1 or more, another meta-GGA found no magnetic order in half, and typically differed by a factor of two in the rest."}, "notes": ["The remaining notes are on the crystal's structure and ground state.", "r²SCAN puts the magnetic metals Cr, Fe and Co too low in energy beside many of their compounds, so one that has been made can seem unstable, most of all where that element is among its competing phases.", "r²SCAN can give a metal moments that are too large, or that the real one lacks, and can choose the wrong order."], "structure": {"cell": {"a": 4.149, "c": 9.937}, "sites": [["Ba", "1a", 0, 0, 0], ["La", "2d", "1/3", "2/3", 0.3572], ["Co", "1b", 0, 0, 0.5]], "relaxed_in": "r²SCAN", "starting_structure": "a calculated one from the Alexandria database"}, "values": {"log_moment_slope_with_log_volume": -0.08, "hydrostatic_bulk_modulus_GPa": 20.0}, "ground_state": {"method": "r²SCAN", "program": "dft", "energy_above_hull_meV_per_atom": 86, "magnetic_order": "ferromagnetic"}, "notes_on_the_results": {"notes": ["With 2% less and more volume (steps of 0.02 in ln V), and the shape and atoms relaxed, in the same magnetic order, the pressure changes by +0.42 and −0.38 GPa, which is a bulk modulus of 20.0 GPa. Each 1% of volume changes a by 0.23% and c by 0.54%.", "The integral of the spin density's size, which is 0.22 μB per atom, changes by +0.14% when squeezed and by −0.17% when stretched, so d ln m/d ln V is −0.08. The net moment changes by +0.016 and −0.018 μB per formula unit."]}, "run_times": {"this_property": ["r²SCAN relaxation in a fixed cell, 5 runs (4 atoms, 1,792 k-points, spin-polarised): from 26 s (1 step) to 51 s (3 steps) on 16 vCPUs (AMD EPYC), summing to 3.1 min."]}}